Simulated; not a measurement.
{"formula": "Ag3AsS4", "space_group": "Pmn2_1", "property": "Seebeck coefficient against doping and temperature", "of": {"carriers": "electrons"}, "method": {"name": "Boltzmann equation at a constant relaxation time, on r²SCAN's bands with spin–orbit coupling", "program": "The DFT code and BoltzTraP2 26.3.1", "known_error": "In our tests on 18 doped crystals with gaps under 1 eV in r²SCAN, it missed 76 measured coefficients by 24 μV/K in the median, and nine in ten by under 100."}, "notes": ["BoltzTraP2 interpolated the bands from 103 k-points that symmetry leaves distinct, and misses further points near the edges by about 1 meV.", "Each mass is that of one parabolic band with as many electrons and the same conductivity or Seebeck coefficient. Those are of the electrons alone, and count the undoped crystal's own among them.", "The values without an axis are for grains of all orientations side by side.", "While one sign of carrier conducts, the coefficient depends on how the relaxation time changes with energy, and not on its length. The second set of values has scattering in proportion to the density of states, which in doped crystals missed measurements by more, nearly always falling short, and sometimes had the wrong sign.", "Doping only moves the Fermi level in the static crystal's bands, which is crude at 10²¹ per cm³. Phonon drag and polarons are left out, and whether the crystal can be so doped or so heated isn't calculated.", "The remaining notes are on the crystal's structure and ground state.", "r²SCAN puts Cu's and Ag's filled d levels too high, so such a compound's gap is typically 0.6 to 1.1 eV too narrow, and can close."], "caution": "Some of these results are doubtful; see the notes after them.", "values": {"net_doping_per_cm3": [1e+18, 1e+19, 1e+20, 1e+21], "seebeck_coefficient_microvolt_per_K": {"300 K": [-276, -111, -33, null], "600 K": [-372, -188, -68, null], "900 K": [-403, -249, -110, null]}, "seebeck_coefficient_with_scattering_by_density_of_states_microvolt_per_K": {"300 K": [-219, -65, 0, null], "600 K": [-307, -125, -5, null], "900 K": [-351, -173, -24, null]}, "seebeck_coefficient_by_axis_microvolt_per_K": {"a": {"300 K": [-277, -112, -35, null], "600 K": [-375, -191, -78, null], "900 K": [-397, -260, -132, null]}, "b": {"300 K": [-276, -111, -33, null], "600 K": [-372, -188, -66, null], "900 K": [-410, -246, -102, null]}, "c": {"300 K": [-275, -109, -29, null], "600 K": [-368, -184, -56, null], "900 K": [-403, -238, -88, null]}}, "conductivity_over_relaxation_time_1e18_per_ohm_m_s": {"300 K": [0.14, 1.3, 8.1, null], "600 K": [0.12, 1.1, 7.6, null], "900 K": [0.12, 0.95, 6.5, null]}, "conductivity_over_relaxation_time_by_axis_1e18_per_ohm_m_s": {"a": {"300 K": [0.15, 1.4, 9.1, null], "600 K": [0.13, 1.2, 8.7, null], "900 K": [0.13, 1.1, 7.7, null]}, "b": {"300 K": [0.15, 1.3, 8.6, null], "600 K": [0.13, 1.2, 8.0, null], "900 K": [0.12, 0.99, 6.7, null]}, "c": {"300 K": [0.13, 1.1, 6.6, null], "600 K": [0.11, 0.99, 6.1, null], "900 K": [0.098, 0.8, 5.0, null]}}, "undoped_seebeck_coefficient_microvolt_per_K": {"600 K": -504, "900 K": -346}, "undoped_seebeck_coefficient_with_scattering_by_density_of_states_microvolt_per_K": {"600 K": -676, "900 K": -435}, "undoped_seebeck_coefficient_by_axis_microvolt_per_K": {"a": {"600 K": -359, "900 K": -264}, "b": {"600 K": -592, "900 K": -399}, "c": {"600 K": -610, "900 K": -400}}, "undoped_conductivity_over_relaxation_time_1e18_per_ohm_m_s": {"600 K": 0.0018, "900 K": 0.047}, "undoped_conductivity_over_relaxation_time_by_axis_1e18_per_ohm_m_s": {"a": {"600 K": 0.0021, "900 K": 0.057}, "b": {"600 K": 0.0018, "900 K": 0.047}, "c": {"600 K": 0.0014, "900 K": 0.038}}, "undoped_carriers_of_each_sign_per_cm3": {"600 K": 1.3e+16, "900 K": 4.1e+17}, "fermi_level_above_the_conduction_band_bottom_eV": {"300 K": [-0.01, 0.08, 0.31, null], "600 K": [-0.09, 0.05, 0.29, null], "900 K": [-0.19, -0.01, 0.25, null]}, "conductivity_mass_in_electron_masses": {"300 K": [0.2, 0.22, 0.35, null], "600 K": [0.23, 0.25, 0.37, null], "900 K": [0.28, 0.3, 0.43, null]}, "seebeck_mass_in_electron_masses": {"300 K": [0.18, 0.19, 0.23, null], "600 K": [0.19, 0.2, 0.25, null], "900 K": [0.22, 0.23, 0.29, null]}, "highest_power_factor_over_relaxation_time_1e10_W_per_m_K2_s": {"300 K": 1.6, "600 K": 5.2, "900 K": 9.6}, "doping_at_that_power_factor_per_cm3": {"300 K": 7e+18, "600 K": 4e+20, "900 K": 7e+20}, "seebeck_coefficient_at_that_power_factor_microvolt_per_K": {"300 K": -134, "600 K": -55, "900 K": -73}, "with_a_coefficient_of_at_least_100_microvolt_per_K": {"highest_power_factor_over_relaxation_time_1e10_W_per_m_K2_s": {"600 K": 4.3, "900 K": 7.9}, "doping_at_that_power_factor_per_cm3": {"600 K": 2e+19, "900 K": 1e+20}, "seebeck_coefficient_at_that_power_factor_microvolt_per_K": {"600 K": -139, "900 K": -100}}, "gap_of_these_bands_eV": 0.84}, "structure": {"cell": {"a": 7.817, "b": 6.987, "c": 6.615}, "sites": [["Ag", "2a", 0, 0.1495, 0], ["Ag", "4b", 0.2327, 0.3096, 0.46], ["As", "2a", 0, 0.8143, 0.4792], ["S", "2a", 0, 0.1029, 0.6101], ["S", "2a", 0, 0.8132, 0.1485], ["S", "4b", 0.2294, 0.6592, 0.5839]], "relaxed_in": "r²SCAN", "starting_structure": "a measured one from the Crystallography Open Database"}, "ground_state": {"method": "r²SCAN", "program": "dft", "energy_above_hull_meV_per_atom": 0, "magnetic_order": "none"}, "notes_on_the_results": {"notes": ["The undoped crystal's own electrons and holes change the coefficient by 10 μV/K or more up to 10¹⁸ per cm³ at 900 K, and the second set's often at heavier doping and lower temperature too. Those values hang on the gap, and on giving electrons and holes the same relaxation time. r²SCAN usually makes a gap too narrow. HSE06 gives these bands a gap of 1.56 eV.", "The bands have a gap of 0.84 eV, against a gap of 0.85 eV without spin–orbit coupling.", "Within 0.3 eV of their bottom, the conduction bands have minima at Γ (one valley).", "The undoped values hang on the gap, and the coefficient above all on the assumption that electrons and holes have the same relaxation time. At 600 K they hold only for a perfect crystal, since a real one's defects can outnumber so few carriers. At 300 K the gap is too wide for the sums to give them.", "A null Seebeck coefficient at one doping is where the Fermi level would lie over 0.5 eV beyond the gap, which wasn't calculated.", "The highest power factor is sought among the dopings of 10¹⁷ to 10²¹ per cm³ that give the coefficient the carriers' own sign, and leave the Fermi level within 0.5 eV of the gap. At 600 and 900 K it is still rising at one of those limits. At 600 and 900 K its coefficient is under 100 μV/K in size, so the carriers' own conduction of heat would leave a poor thermoelectric."]}, "run_times": {"this_property": ["r²SCAN+SOC single point with band energies, 3 runs (16 atoms, 54 k-points): from 47 s (bands at 30 k-points) to 88 s (bands at 71 k-points) on 16 vCPUs (AMD EPYC), summing to 3.1 min.", "BoltzTraP2, band interpolation and Boltzmann transport (16 atoms, 20 bands, 103 irreducible k-points): 5 s on 4 vCPUs (AMD EPYC).", "BoltzTraP2, band interpolation and search for valleys (16 atoms, 20 bands, 103 irreducible k-points): 2 s on 4 vCPUs (AMD EPYC).", "Together these used 50 vCPU-minutes."]}}